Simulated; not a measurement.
{"formula": "Mg2Pb", "space_group": "Fm-3m", "property": "the elastic constants, and the bulk, shear and Young's moduli, in a hybrid", "method": {"name": "small strains in a hybrid, starting from the crystal as relaxed in B3LYP", "program": "dft", "run_in": "B3LYP", "as_run": ["The DFT code strained the relaxed crystal in B3LYP. Its stresses aren't corrected for its coarse k-mesh, since r²SCAN's gap is so narrow that a strain may close it."], "in_general": "The crystal is strained slightly along each independent direction, in the hybrid that relaxed it and its own magnetic order. Each cell's atoms are relaxed on a coarse k-mesh, and r²SCAN's change of stress on a fine one corrects for that, except in a magnetic or correlated insulator, or where a strain nearly closes r²SCAN's gap. The moduli are Hill's means at 0 K. The DFT code relaxes the crystal and each strained cell's atoms, and gives the stresses. Our own scripts combine them and fit the constants."}, "caution": "Some of these results are doubtful; see the notes after them.", "values": {"bulk_modulus_in_GPa": 39, "shear_modulus_in_GPa": 30, "Young's_modulus_in_GPa": 71}, "structure": {"cell": {"a": 6.889}, "sites": [["Mg", "8c", 0.25, 0.25, 0.25], ["Pb", "4a", 0, 0, 0]], "relaxed_in": "B3LYP", "starting_structure": "a measured one from the Crystallography Open Database"}, "notes_on_the_results": {"notes": ["The DFT code strained the relaxed crystal in B3LYP. Its stresses aren't corrected for its coarse k-mesh, since r²SCAN's gap is so narrow that a strain may close it.", "Elastic constants in GPa (atoms relaxed under strains of about 1%): C₁₁ = 74.7, C₁₂ = 20.5, C₄₄ = 31.5.", "A polycrystal, by Hill's mean: bulk modulus 38.6 GPa, shear modulus 29.6 GPa, Young's modulus 70.8 GPa, Poisson's ratio 0.19."]}, "run_times": {"this_calculation": ["B3LYP relaxation in a fixed cell for the elastic constants, 3 runs (3 atoms, 5×5×5 k-mesh): from 7 s (1 step) to 22 s (3 steps) on 16 vCPUs (AMD EPYC), summing to 49 s."]}}